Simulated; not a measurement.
{"formula": "Zr3Ta2C5", "space_group": "R-3m", "property": "Bader charges", "method": {"name": "r²SCAN, with Bader's analysis of the density", "program": "our DFT code", "known_error": "In our tests on over 100 crystals, our DFT code's and VASP's mean charges of an element differed by 0.01 e in the median, and by about 0.3 e at most, in perchlorates, where our DFT code's match a calculation with all the electrons."}, "notes": ["Sites are numbered by element in the order of the structure's list, and are given only where an element's atoms differ by 0.05 e or more.", "A Bader charge is not an oxidation state: in a salt it's usually smaller, and in an alloy it also counts how the atoms share the space.", "Our own script averages the atoms' charges, and gives any maximum of the density on a bond between two like atoms of a non-metal or metalloid to those atoms.", "Electrons between the atoms, as in an electride, count as an atom's unless the density has a maximum there.", "The values leave out spin–orbit coupling."], "values": {"mean_charges_e": {"Zr": 1.98, "Ta": 2.04, "C": -2.0}, "charges_of_unlike_sites_e": {"C1": -2.04, "C2": -1.99, "C3": -2.0}, "mean_basin_volumes_Å3": {"Zr": 11.2, "Ta": 11.2, "C": 13.2}}, "structure": {"cell": {"a": 3.25, "c": 39.999}, "sites": [["Zr", "3a", 0, 0, 0], ["Zr", "6c", 0, 0, 0.2008], ["Ta", "6c", 0, 0, 0.3995], ["C", "3b", 0, 0, 0.5], ["C", "6c", 0, 0, 0.0972], ["C", "6c", 0, 0, 0.2984]], "relaxed_in": "r²SCAN", "starting_structure": "a calculated one, made by putting other elements into a structure from the Materials Project or the Crystallography Open Database and relaxing it with the learned potential PET-OMat"}, "ground_state": {"method": "r²SCAN", "program": "our DFT code", "energy_above_hull_meV_per_atom": 6, "magnetic_order": "none"}, "run_times": {"this_property": ["Our DFT code, r²SCAN single point with Bader charges (10 atoms, 675 k-points): 18 s on 4 vCPUs (AMD EPYC)."]}}